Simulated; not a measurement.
{"formula": "Ni9SnSb2", "space_group": "P4/mmm", "property": "Mössbauer parameters", "of": {"nucleus": "121Sb"}, "method": {"name": "r²SCAN", "program": "dft", "known_error": "In our tests its isomer shifts missed 16 measured ones by 0.5 mm/s on average, and its quadrupole couplings missed 83 measured ones of various elements, three of them Sb's, by 10% in the median."}, "notes": ["The parameters are for atoms at rest. Velocities are for the γ ray of 37.13 keV. The coupling is eQVzz, for the ground level's tabulated quadrupole moment Q of −543 mb (Stone, IAEA, INDC(NDS)-0833, 2021).", "The isomer shift is against InSb, from the density at the nucleus by a straight line that is fitted to the measured shifts of 16 sites. In our tests that line put InSb itself at +0.47 mm/s, and not at zero. How well it ranks similar crystals hasn't been tested.", "Spin–orbit coupling is left out, which can move the gradients at and beside Sn and Sb. In our tests it moved some heavy elements' by next to nothing, and Bi's in Bi₂Se₃ by over half."], "caution": "Some of these results are doubtful; see the notes after them.", "structure": {"cell": {"a": 3.691, "c": 11.057}, "sites": [["Ni", "1a", 0, 0, 0], ["Ni", "2e", 0, 0.5, 0.5], ["Ni", "2g", 0, 0, 0.335], ["Ni", "4i", 0, 0.5, 0.168], ["Sn", "1c", 0.5, 0.5, 0], ["Sb", "2h", 0.5, 0.5, 0.3327]], "relaxed_in": "r²SCAN", "starting_structure": "a calculated one from the Alexandria database"}, "values": {"sites": {"Sb": {"isomer_shift_mm_per_s": 3.02, "quadrupole_coupling_mm_per_s": -0.17, "Vzz_1e21_V_per_m2": 0.4, "asymmetry": 0, "Vzz_axis": "along c"}}}, "ground_state": {"method": "r²SCAN", "program": "dft", "energy_above_hull_meV_per_atom": 22, "magnetic_order": "none"}, "notes_on_the_results": {"notes": ["At Sb, a coarser mesh of k-points changes the quadrupole coupling by 0.04 mm/s.", "By Löwdin's projections, Sb's valence shell holds 1.61 s and 3.60 p electrons, of which the p orbital along the axis of Vzz holds 1.19 electrons, and the two across it 1.20 each on average. These counts move charge from anions to cations, so they compare only between sites with like neighbours, and to about 0.03 electron. In our tests an imbalance of under 0.2 electron followed the gradient poorly. In a few test crystals an s electron was worth about −19 mm/s of shift, and a p electron +1."]}, "run_times": {"this_property": ["r²SCAN single point with electric field gradients (12 atoms, 1,152 k-points): 24 s on 16 vCPUs (AMD EPYC).", "r²SCAN single point with electric field gradients (12 atoms, 588 k-points): 36 s on 4 vCPUs (AMD EPYC).", "r²SCAN single point (12 atoms, 588 k-points): 60 s on 4 vCPUs (AMD EPYC).", "Together these used 13 vCPU-minutes."]}}